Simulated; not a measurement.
{"formula": "Sr2Bi2O5", "space_group": "P2_1/c", "property": "relaxed structure and formation energy", "method": {"name": "r²SCAN", "program": "dft", "known_error": "On oxides and halides in our tests, it missed measured formation enthalpies by 0.07 eV per atom and volumes by 1% on average. Its competing phases and elements may have used any of our builds. Put on one zero, their energies agreed within 0.13 meV per atom in nine of ten, but about one magnetic run in fifty ended in another state."}, "notes": ["A learned potential took the relaxation's first steps, and DFT finished it. No distortion of lower symmetry was looked for, except any that an order of spins or orbitals brings, so the crystal may be unstable against one.", "The values with spin–orbit coupling rest on a further run, with no atom moved. All the others leave it out. In our tests on four compounds of Pb, formation energies lay 0.12 eV per atom below measured enthalpies on average without the coupling, and 0.03 below with it.", "The hull is built from a list of measured and predicted phases of these elements, in the same method. Most of those were relaxed by a learned potential and then loosely by DFT, which in a few left the potential's cell as it was.", "Without spin–orbit coupling, which lowers free atoms of Tl, Pb, Bi and Po, the cohesive energy is too high.", "A label such as O1 counts that element's sites, in the structure's order.", "The formation energy is relative to fcc Sr (ferromagnetic in r²SCAN, unlike the real metal; the moments lower that metal by about 8 meV per Sr atom), rhombohedral Bi and O₂ molecules.", "With spin–orbit coupling a gap in r²SCAN is usually too narrow, so it needn't be nearer the real one than the gap without."], "structure": {"cell": {"a": 7.175, "b": 7.034, "c": 6.306, "beta": 103.94}, "sites": [["Sr", "4e", 0.3773, 0.0754, 0.2117], ["Bi", "4e", 0.1217, 0.6197, 0.2318], ["O", "2a", 0, 0, 0], ["O", "4e", 0.3064, 0.7007, 0.9542], ["O", "4e", 0.3214, 0.097, 0.7995]], "relaxed_in": "r²SCAN", "before_relaxation": {"source": "a guess, made by putting other elements into another crystal's structure, and relaxing or resizing it with learned potentials", "space_group": "P2_1/c", "cell": {"a": 7.254, "b": 6.985, "c": 6.288, "beta": 103.25}, "sites": [["Sr", "4e", 0.3769, 0.0731, 0.2103], ["Bi", "4e", 0.1243, 0.6175, 0.2299], ["O", "2a", 0, 0, 0], ["O", "4e", 0.3051, 0.7011, 0.9533], ["O", "4e", 0.324, 0.0989, 0.7995]]}}, "values": {"formation_energy_eV_per_atom": -2.114, "energy_above_hull_meV_per_atom": 16, "cohesive_energy_eV_per_atom": 4.6, "band_gap_eV": 2.52, "gap_is_direct": false, "least_direct_gap_eV": 2.6, "density_g_per_cm3": 7.24, "volume_Å3_per_atom": 17.16, "magnetic_order": "none", "formation_energy_with_spin_orbit_eV_per_atom": -2.03, "band_gap_with_spin_orbit_eV": 2.36, "least_direct_gap_with_spin_orbit_eV": 2.41, "dimensions_of_bonding": 3, "is_polar": false, "nearest_neighbours_Å": {"Bi–O": 2.06, "Sr–O": 2.43}, "neighbours": {"Sr": "8 O at 2.43 to 3.14 Å", "Bi": "4 O at 2.06 to 2.50 Å [BiO₄, all to one side, with angles of 82 to 168°]", "O1": "2 Bi at 2.25 Å (180° apart) and 2 Sr at 2.77 Å", "O2": "2 Bi at 2.10 and 2.50 Å and 4 Sr at 2.60 to 3.14 Å", "O3": "1 Bi at 2.06 Å and 3 Sr (1 at 2.43, 1 at 2.49 and 1 at 2.54 Å)"}, "shortest_distances_of_other_pairs_Å": {"Sr–Bi": 3.43, "Bi–Bi": 3.46, "Sr–Sr": 3.69}, "lowest_mixture_of_other_formulas": [{"formula": "SrBi2O4", "space_group": "C2/m", "share_of_atoms": 0.778, "formation_energy_eV_per_atom": -1.855, "structure_is_from": "the Materials Project"}, {"formula": "SrO", "space_group": "Fm-3m", "share_of_atoms": 0.222, "formation_energy_eV_per_atom": -2.976, "structure_is_from": "the Materials Project"}], "energy_above_that_mixture_meV_per_atom": -10}, "measured": ["Measured on Sr2Bi2O5 (phase not stated): density 6.628 g/cm³ (from XRD lattice parameters)."], "notes_on_the_results": {"notes": ["Through its 8 O, Sr shares faces with 3 Sr and 2 Bi, edges with 3 Sr and 1 Bi, and corners with 3 Sr and 5 Bi. Through its 4 O, Bi shares faces with 2 Sr, an edge with 1 Sr, and corners with 5 Sr and 3 Bi (Bi–O–Bi 104 to 180°).", "The crystal lies 16 meV per atom above another structure of this formula, one from the Materials Project in space group Pnma. That structure has a formation energy of −2.130 eV per atom and 19.0 Å³ per atom, and is listed with 36 atoms in its primitive cell. On its own mesh of k-points, that structure's gap is 2.7 eV in r²SCAN. The Materials Project or the COD lists a sample in that space group.", "The relaxed crystal is itself among the listed phases, one built by analogy with a form of Ba₂Bi₂O₅.", "No moments survive from a start with parallel spins.", "The band gap is indirect, from Γ to the zone-boundary point k = (0.5, 0, 0). The least direct gap lies at the zone-boundary point k = (0.5, 0, 0). Here k is in the reciprocal axes of the conventional cell.", "Without spin–orbit coupling, a wide gap in r²SCAN of an oxide of Bi is typically within about 10% of the measured edge of absorption."]}, "run_times": {"relaxation_and_ground_state": ["The learned potential PET-MAD, first guess at the structure, which DFT may not use (18 atoms): 12 s on 4 vCPUs (AMD EPYC).", "r²SCAN single point, 2 runs (18 atoms): 8 s (24 k-points) and 14 s (36 k-points, spin-polarised) on 4 vCPUs (AMD EPYC).", "r²SCAN single point (18 atoms, 126 k-points): 8 s on 16 vCPUs (AMD EPYC).", "r²SCAN relaxation (18 atoms, 36 k-points, 6 steps): 12 s on 16 vCPUs (AMD EPYC).", "r²SCAN single point with band energies, 2 runs (18 atoms, 36 k-points): 7 s (bands at 35 k-points) and 10 s (bands at 76 k-points) on 16 vCPUs (AMD EPYC).", "r²SCAN+SOC single point with band energies, 2 runs (18 atoms, 24 k-points): 13 s (with a search for the band edges over many further k-points) and 16 s (bands at 13 k-points) on 16 vCPUs (AMD EPYC).", "Together these used 20 vCPU-minutes."]}}